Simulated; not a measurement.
{"formula": "SrPtZnSi2", "space_group": "I-4m2", "property": "orbital make-up of the electronic states", "method": {"name": "r²SCAN, with Löwdin's projections of the states", "program": "our DFT code", "known_error": "In our tests on 61 crystals, our DFT code and VASP agreed within 0.05 eV on a centre and 1 point on a share nine times in ten, but another choice of orbitals often changes a share by 10 to 60% of itself, and typically moves a centre by 0.1 eV, or by 0.3 for an early metal's d and 0.7 for a metal's p."}, "notes": ["Our DFT code projects the states on free atoms' orbitals, made orthogonal by Löwdin's method, and our own script averages over energy, so counts and shares are approximate.", "A shell's centre is the mean energy of the middle 80% of its filled states, over all its element's atoms, and its marks are the means around their 10% and 90% points. Its count includes its share of the bonds, so a formally empty shell has one too.", "In our tests against measurement (in arXiv:1505.05245 and arXiv:2007.11150), r²SCAN put the d states of Zn and Cd 1.6 to 3.2 eV too high.", "Energies are from the Fermi level, and states are counted down to −12 eV, or −17 for Zn 3d and Si 3p. A shell may have gaps between its marks, so its centre is a mean and needn't be a level. Weight in a distant band can pull a mark far out, and the centre too.", "Densities of states are of both spins, and are converged to about 5%, except beside narrow peaks and in dips. Those at the Fermi level are averaged over about 0.1 eV, so beside a steep edge they take in its tail.", "The rest of the states lies in shells that aren't named, such as most elements' outer s, or in no orbital, as between the atoms. Most metals' empty p shells aren't projected on, so their neighbours' counts and shares take in part of that weight.", "The empty d shell of Sr is projected on for the shares, and not for the counts.", "The d shell of Sr is wide enough to take in part of the neighbours' states, so its weight at the Fermi level can be too high.", "These states are calculated without spin–orbit coupling, which would split Pt 5d."], "structure": {"cell": {"a": 4.221, "c": 10.284}, "sites": [["Sr", "2a", 0, 0, 0], ["Pt", "2c", 0, 0.5, 0.25], ["Zn", "2d", 0, 0.5, 0.75], ["Si", "4e", 0, 0, 0.3808]], "relaxed_in": "r²SCAN", "starting_structure": "a calculated one from the Alexandria database"}, "values": {"filled_shells": {"Pt 5d": {"electrons_per_atom": 9.1, "centre_eV": -3.74, "lower_mark_eV": -5.5, "upper_mark_eV": -1.5}, "Zn 3d": {"electrons_per_atom": 9.9, "centre_eV": -7.71, "lower_mark_eV": -8.1, "upper_mark_eV": -7.2}, "Si 3p": {"electrons_per_atom": 3.4, "centre_eV": -3.31, "lower_mark_eV": -6.9, "upper_mark_eV": -0.6}}, "states_at_the_fermi_level_per_eV_per_atom": 0.3, "mean_states_per_eV_per_atom_in_ranges_from_the_fermi_level": {"−1.5 to 0 eV": 0.47, "−0.3 to 0 eV": 0.35, "0 to 0.3 eV": 0.28, "0 to 1.5 eV": 0.22}, "shares_at_the_fermi_level_percent": {"Si 3p": 43, "Sr 4d": 21, "Pt 5d": 19, "Zn 3d": 1, "the rest": 16}, "states_at_the_fermi_level_per_eV_per_atom_of_its_element": {"Sr 4d": 0.31, "Pt 5d": 0.28, "Zn 3d": 0.016, "Si 3p": 0.32}}, "ground_state": {"method": "r²SCAN", "program": "our DFT code", "energy_above_hull_meV_per_atom": 35, "magnetic_order": "none"}, "notes_on_the_results": {"notes": ["Within 1.5 eV of the Fermi level the density of states, per eV and atom and averaged over about 0.1 eV, is highest (0.53) at −1.40 eV. It stays above half of that from −2.43 to +0.42 eV, which reaches beyond those 1.5 eV. Within 1.5 eV of the Fermi level it is lowest (0.15) at +1.35 eV."]}, "run_times": {"this_property": ["Our DFT code, r²SCAN single point with density of states, 2 runs (5 atoms, 9×9×9 k-mesh, 17×17×17 k-mesh for the density of states): 40 to 55 s each on 4 vCPUs (AMD EPYC).", "Of these, the runs added for the analysis of the shells (methods run: r²SCAN) used 3.7 vCPU-minutes.", "Of these, the runs added for the analysis of the Fermi level (methods run: r²SCAN) used 2.7 vCPU-minutes.", "A calculation may also rest on runs that weren't added for it."]}}